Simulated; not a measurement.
{"formula": "ZnSO4", "space_group": "Pnma", "property": "point defect", "of": {"defect": "Li on Zn's site"}, "method": {"name": "HSE06 supercell at one k-point, with the atoms held where r²SCAN left them after a search in PBEsol, and corrected for its size", "program": "VASP 6.6.1, with our DFT code for the band gap and the permittivities, and pydefect 0.10.1 for the correction", "known_error": "Only two deep acceptors' levels were checked, which were 0.06 and 0.13 eV deeper than measured; it binds localised holes less deeply than our study in r²SCAN, by up to 2 eV in the widest gaps."}, "notes": ["Only the nearest neighbours are listed, so longer bonds may be left out.", "The remaining notes are on the crystal's structure and ground state.", "The gap in r²SCAN is typically 20 to 30% too narrow, by our tests."], "caution": "Some of these results are doubtful; see the notes after them.", "structure": {"cell": {"a": 8.615, "b": 6.678, "c": 4.763}, "sites": [["Zn", "4a", 0, 0, 0], ["S", "4c", 0.1785, 0.25, 0.4709], ["O", "4c", 0.1261, 0.25, 0.7676], ["O", "4c", 0.353, 0.25, 0.453], ["O", "8d", 0.125, 0.0663, 0.3331]], "relaxed_in": "r²SCAN", "starting_structure": "a measured one from the Crystallography Open Database"}, "values": {"host_band_gap_eV": 6.23, "stable_charges": [0, -1], "further_charges_may_be_stable": true, "transition_levels": [{"charges": "0/-1", "above_valence_band_eV": null, "below_conduction_band_eV": null}]}, "ground_state": {"method": "r²SCAN", "program": "our DFT code", "energy_above_hull_meV_per_atom": 0, "magnetic_order": "none"}, "notes_on_the_results": {"notes": ["By its imaginary polar vibration the perfect crystal would distort at 0 K, and these numbers are for the undistorted form.", "Charges from +1 to −1 were calculated, in a supercell of 96 atoms whose images lie 10.9 Å apart. There, at one mean-value k-point, away from Γ, VASP relaxed nine defect structures with PBEsol, and then, with r²SCAN, the best at each charge that the defect held. A relaxation stops, often at its first step in the second functional, once it is predicted to gain under 4 meV more in the first or 8 meV in the second, and that gain is counted. One that runs out of steps may have up to 50 meV left. The size correction (after Kumagai and Oba) uses a static permittivity taken as 9 to 59 by axis. In our DFT code's perturbation theory with r²SCAN a polar vibration is imaginary, at 43i cm⁻¹, so the crystal has no static permittivity of its own, and that vibration is taken as real and very soft.", "VASP then ran HSE06 on two of the defect's structures and on the perfect cell, with the atoms held. Those are the states that were stable in r²SCAN or might become so, and the hybrid hasn't tested any other charge. The valence-band top is the perfect cell's highest level, moved by r²SCAN's step from its k-point to the true top, and the gap of 6.2 eV is HSE06's by our DFT code.", "As the Fermi level rises through the gap, the defect's charge goes from 0 to −1. (0/−1) isn't settled: at a charge of 0, the study in r²SCAN, with self-interaction taken out, traps its hole, and the hybrid binds it less than that study does, and by under 0.6 eV if at all, on a structure from that study. It isn't known whether the defect can turn positive.", "Counting from the valence-band top, the study from r²SCAN's energies, in the same gap, has (0/−1) at 1.42 eV. That study's energy at a charge of 0 isn't plain r²SCAN's, whose self-interaction tends to spread a carrier. The trapped hole's energy is taken from its orbital, as calculated in the same structure without that carrier.", "At a charge of −1, it has 5 O at 1.95 to 2.18 Å, where Zn had 6 O at 1.97 to 2.28 Å (of which 1 O is now 2.61 Å away).", "With self-interaction taken out, the study in r²SCAN traps a hole 1.42 eV from the valence-band top, at a charge of 0. Methods can differ by half an eV or more on such a carrier, even on one structure.", "These further numbers aren't settled. A state at a charge of 0 isn't counted, since a carrier is bound less than in r²SCAN with its self-interaction taken out. If it is counted, then by HSE06's own states, at 0 and −1, (0/−1) lies 0.46 eV above the valence-band top.", "No starting structure put a second hole into the first one's distortion, so a state with two may lie lower than any here, which would deepen its level or add one.", "HSE06 often makes so wide a gap too narrow, by a few tenths of an eV or, in the widest, by over 2 eV, so levels may lie further from one edge or both than is given, and one just inside the true gap may be missed.", "Another form of this crystal is 2 meV per atom lower, so this one may be unstable to a distortion that this supercell can't hold."]}, "run_times": {"this_property": ["Our DFT code, r²SCAN single point (24 atoms, 36 k-points): 9 s on 4 vCPUs (Intel Xeon 6975P-C).", "Our DFT code, HSE06 single point (24 atoms, 24 k-points): 26 s on 16 vCPUs (AMD EPYC).", "Our DFT code, r²SCAN single point with band energies (24 atoms, 90 k-points, bands at 4 k-points): 14 s on 4 vCPUs (Intel Xeon).", "Our DFT code, r²SCAN DFPT Γ-point phonons, permittivity and Born charges with their ground state (24 atoms, 36 k-points, further k-points of its own for the field's response): 46 s on 16 vCPUs (AMD EPYC).", "pydefect, finite-size charge corrections, 20 runs: 2 to 5 s each on 4 vCPUs (AMD EPYC), summing to 64 s.", "Its runs, timed or not, include those on the perfect crystal, and the semilocal search for the defect's structures."]}}